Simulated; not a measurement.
{"series": "Me-amd* + CH3OH* → HMe-amd* + CH3O* (HMe-amd is N,N'-dimethylacetamidine, C4H10N2) (Me-amd is N,N'-dimethylacetamidinate, C4H9N2), on the clean faces of conductors", "what_changes": "the face", "about": "These values are gathered from the members' own records, and the series may have further members that aren't given here. A pair of members is compared in the methods that have both. The methods disagree on it if two put it in opposite orders, each by more than any stated margin, and it's otherwise too close to tell if one is within that margin. Signs are counted likewise. A percentage is null where the mean size is within the margin. Agreement between methods doesn't show that they're right.", "quantities": [{"quantity": "the reaction's energy, in eV", "methods_and_checks": ["Plane-wave PAW DFT. rev-vdW-DF2 made the structures and vibrations, from starts that learned potentials proposed, and r²SCAN+rVV10, optB88-vdW and RPBE are single points on those structures. optB88-vdW is close kin to rev-vdW-DF2, so their agreement shows little, and RPBE has no dispersion, so it binds large fragments too weakly. A star marks what is adsorbed. Each fragment is alone in its cell on a clean face, where a film that grows is crowded and rough. Energies are electronic, with no zero-point energy unless they say so. Against 9 binding energies of H, O and small molecules on Ru, Rh and Ir, derived from measurements, the mean absolute error was 0.33 eV (29% of the mean size) in rev-vdW-DF2, 0.49 (43%) in r²SCAN+rVV10, 0.33 (29%) in optB88-vdW and 0.29 (25%) in RPBE. In rev-vdW-DF2, all of them were too strong. RPBE's error is mostly that of NH₃ and two alkanes, which it binds too weakly or not at all. In rev-vdW-DF2, 7 differences between them of over 0.2 eV (0.61 on average) were 25% off, and 100% had the right sign. So rev-vdW-DF2 missed our pass mark (0.2 eV and 25%, with differences under 50% off and 85% right in sign). Trends between faces are barely tested. No measured case had a halogen, a precursor or a large ligand, or was on Mo or a compound."], "members": [{"member": "Co(0001)", "rev-vdW-DF2": -0.4, "r²SCAN+rVV10": -0.55, "optB88-vdW": -0.35, "RPBE": 0.02}, {"member": "Ir(111)", "rev-vdW-DF2": 0.3, "r²SCAN+rVV10": 0.26, "optB88-vdW": 0.38, "RPBE": 0.81}, {"member": "Ni(111)", "rev-vdW-DF2": -0.31, "r²SCAN+rVV10": -0.36, "optB88-vdW": -0.27, "RPBE": 0.16}, {"member": "Rh(111)", "rev-vdW-DF2": -0.15, "r²SCAN+rVV10": -0.22, "optB88-vdW": -0.08, "RPBE": 0.4}, {"member": "Ru(0001)", "rev-vdW-DF2": -0.34, "r²SCAN+rVV10": -0.36, "optB88-vdW": -0.29, "RPBE": -0.03}, {"member": "Ru(10-11)", "rev-vdW-DF2": -0.47, "r²SCAN+rVV10": -0.51, "optB88-vdW": -0.46, "RPBE": -0.32}, {"member": "Ru(10-15)", "rev-vdW-DF2": -0.42, "r²SCAN+rVV10": -0.39, "optB88-vdW": -0.38, "RPBE": -0.13}], "agreement": {"margin": 0.05, "all methods but RPBE": {"on_each_member's_sign": {"agree": 7, "disagree": 0}, "on_each_pair's_order": {"agree": 15, "disagree": 0, "too_close_to_tell": 6}}, "all methods": {"on_each_member's_sign": {"agree": 3, "disagree": 2, "too_close_to_tell": 2}, "on_each_pair's_order": {"agree": 14, "disagree": 1, "too_close_to_tell": 6}}, "r²SCAN+rVV10 against rev-vdW-DF2": {"on_each_member's_sign": {"agree": 7, "disagree": 0}, "on_each_pair's_order": {"agree": 15, "disagree": 0, "too_close_to_tell": 6}, "mean_difference": -0.0486, "mean_absolute_difference_as_percent_of_the_mean_size": 16.7, "mean_absolute_difference_in_changes_between_members_as_percent_of_their_mean_size": 22.1}, "optB88-vdW against rev-vdW-DF2": {"on_each_member's_sign": {"agree": 7, "disagree": 0}, "on_each_pair's_order": {"agree": 18, "disagree": 0, "too_close_to_tell": 3}, "mean_difference": 0.0486, "mean_absolute_difference_as_percent_of_the_mean_size": 14.2, "mean_absolute_difference_in_changes_between_members_as_percent_of_their_mean_size": 9.5}, "RPBE against rev-vdW-DF2": {"on_each_member's_sign": {"agree": 3, "disagree": 2, "too_close_to_tell": 2}, "on_each_pair's_order": {"agree": 17, "disagree": 0, "too_close_to_tell": 4}, "mean_difference": 0.386, "mean_absolute_difference_as_percent_of_the_mean_size": 113.0, "mean_absolute_difference_in_changes_between_members_as_percent_of_their_mean_size": 61.2}}}, {"quantity": "the barrier, as the rise from the reactants to the highest of them, the top and the products, in eV", "methods_and_checks": ["Plane-wave PAW DFT. rev-vdW-DF2 made the structures and vibrations, from starts that learned potentials proposed, and r²SCAN+rVV10, optB88-vdW and RPBE are single points on those structures. optB88-vdW is close kin to rev-vdW-DF2, so their agreement shows little, and RPBE has no dispersion, so it binds large fragments too weakly. A star marks what is adsorbed. Each fragment is alone in its cell on a clean face, where a film that grows is crowded and rough. Energies are electronic, with no zero-point energy unless they say so. Against 15 barriers of small molecules on Ru, Rh, Ir and NiAl, derived from measurements (three are those of functionals that match molecular beams, one of them RPBE), the mean absolute error was 0.41 eV (46% of the mean size) in rev-vdW-DF2, 0.50 (55%) in r²SCAN+rVV10, 0.35 (39%) in optB88-vdW and 0.16 (18%) in RPBE. On average rev-vdW-DF2 put the 7 from the gas 0.56 eV (77%) too low, the 5 splittings on the surface 0.29 eV (31%) too low and the 3 recombinations 0.28 eV (22%) too high. In rev-vdW-DF2, 29 differences between them of over 0.2 eV (0.87 on average) were 58% off, and 86% had the right sign. So rev-vdW-DF2 missed our pass mark (0.2 eV and 25%, with differences under 50% off and 85% right in sign). RPBE met it. Trends between faces are barely tested. No measured case had a halogen, a precursor or a large ligand, or was on Mo or a silicide."], "members": [{"member": "Co(0001)", "rev-vdW-DF2": 0.16, "r²SCAN+rVV10": 0.19, "optB88-vdW": 0.13, "RPBE": 0.34}, {"member": "Ir(111)", "rev-vdW-DF2": 0.34, "r²SCAN+rVV10": 0.36, "optB88-vdW": 0.38, "RPBE": 0.81}, {"member": "Ni(111)", "rev-vdW-DF2": 0.2, "r²SCAN+rVV10": 0.36, "optB88-vdW": 0.23, "RPBE": 0.66}, {"member": "Rh(111)", "rev-vdW-DF2": 0.12, "r²SCAN+rVV10": 0.14, "optB88-vdW": 0.18, "RPBE": 0.66}, {"member": "Ru(0001)", "rev-vdW-DF2": 0.1, "r²SCAN+rVV10": 0.12, "optB88-vdW": 0.14, "RPBE": 0.43}, {"member": "Ru(10-11)", "rev-vdW-DF2": 0.37, "r²SCAN+rVV10": 0.39, "optB88-vdW": 0.36, "RPBE": 0.57}, {"member": "Ru(10-15)", "note": "On the lowest proposed path DFT found no saddle, and its start relaxed straight to the products. ", "rev-vdW-DF2": 0.36, "r²SCAN+rVV10": 0.44, "optB88-vdW": 0.37, "RPBE": 0.54}], "agreement": {"margin": 0.05, "all methods but RPBE": {"on_each_member's_sign": {"agree": 7, "disagree": 0}, "on_each_pair's_order": {"agree": 11, "disagree": 0, "too_close_to_tell": 10}}, "all methods": {"on_each_member's_sign": {"agree": 7, "disagree": 0}, "on_each_pair's_order": {"agree": 8, "disagree": 6, "too_close_to_tell": 7}}, "r²SCAN+rVV10 against rev-vdW-DF2": {"on_each_member's_sign": {"agree": 7, "disagree": 0}, "on_each_pair's_order": {"agree": 13, "disagree": 0, "too_close_to_tell": 8}, "mean_difference": 0.05, "mean_absolute_difference_as_percent_of_the_mean_size": 21.2, "mean_absolute_difference_in_changes_between_members_as_percent_of_their_mean_size": 37.4}, "optB88-vdW against rev-vdW-DF2": {"on_each_member's_sign": {"agree": 7, "disagree": 0}, "on_each_pair's_order": {"agree": 13, "disagree": 0, "too_close_to_tell": 8}, "mean_difference": 0.02, "mean_absolute_difference_as_percent_of_the_mean_size": 13.3, "mean_absolute_difference_in_changes_between_members_as_percent_of_their_mean_size": 27.2}, "RPBE against rev-vdW-DF2": {"on_each_member's_sign": {"agree": 7, "disagree": 0}, "on_each_pair's_order": {"agree": 9, "disagree": 5, "too_close_to_tell": 7}, "mean_difference": 0.337, "mean_absolute_difference_as_percent_of_the_mean_size": 143.0, "mean_absolute_difference_in_changes_between_members_as_percent_of_their_mean_size": 130.6}}}]}